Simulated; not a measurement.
{"formula": "LiOsWO6", "space_group": "P4_2nm", "property": "relaxed structure and formation energy", "method": {"name": "r²SCAN", "program": "dft", "known_error": "On oxides and halides in our tests, it missed measured formation enthalpies by 0.07 eV per atom and volumes by 1% on average. Its competing phases and elements may have used any of our builds. Put on one zero, their energies agreed within 0.13 meV per atom in nine of ten, but about one magnetic run in fifty ended in another state."}, "notes": ["A learned potential took the relaxation's first steps, and DFT finished it. No distortion of lower symmetry was looked for, except any that an order of spins or orbitals brings, so the crystal may be unstable against one.", "The values with spin–orbit coupling rest on a further run, with no atom moved and the spins started along c. All the others leave it out.", "The hull is built from a list of measured and predicted phases of these elements, in the same method. Most of those were relaxed by a learned potential and then loosely by DFT, which in a few left the potential's cell as it was.", "In our tests the cohesive energies of 22 transition metals missed by 0.4 eV per atom on average, and a compound carries its elements' errors in proportion.", "A label such as O1 counts that element's sites, in the structure's order.", "The formation energy is relative to bcc Li, hcp Os, bcc W and O₂ molecules.", "Our list of phases has no other structure of this formula, so none was compared.", "Its gap is called direct or indirect in the zone of the magnetic cell, which is twice as large as the crystal's primitive cell and folds its bands.", "The magnetic orders were compared without spin–orbit coupling, which is strong on Os, and can change which is lowest.", "r²SCAN can choose the wrong magnetic order, or give one to a crystal that really has none."], "caution": "Some of these results are doubtful; see the notes after them.", "structure": {"cell": {"a": 4.692, "c": 8.881}, "sites": [["Li", "2a", 0, 0, 0], ["Os", "2a", 0, 0, 0.3262], ["W", "2a", 0, 0, 0.6696], ["O", "4c", 0.1832, 0.1832, 0.498], ["O", "4c", 0.2097, 0.2097, 0.1772], ["O", "4c", 0.208, 0.208, 0.8133]], "relaxed_in": "r²SCAN", "before_relaxation": {"source": "a calculated one from the Alexandria database", "space_group": "P4_2nm", "cell": {"a": 4.758, "c": 9.031}, "sites": [["Li", "2a", 0, 0, 0], ["Os", "2a", 0, 0, 0.3262], ["W", "2a", 0, 0, 0.6691], ["O", "4c", 0.1833, 0.1833, 0.4973], ["O", "4c", 0.2078, 0.2078, 0.1758], ["O", "4c", 0.2083, 0.2083, 0.8143]]}}, "values": {"formation_energy_eV_per_atom": -1.843, "energy_above_hull_meV_per_atom": 38, "cohesive_energy_eV_per_atom": 5.7, "band_gap_eV": 0.8, "gap_is_direct": false, "least_direct_gap_eV": 1.01, "density_g_per_cm3": 8.1, "volume_Å3_per_atom": 10.86, "magnetic_order": "antiferromagnetic", "kind_of_order_is_decided_in_this_method": true, "net_moment_μB_per_formula_unit": 0.0, "formation_energy_with_spin_orbit_eV_per_atom": -1.84, "band_gap_with_spin_orbit_eV": 0.71, "dimensions_of_bonding": 3, "is_polar": true, "nearest_neighbours_Å": {"W–O": 1.88, "Os–O": 1.92, "Li–O": 2.1}, "neighbours": {"Li": "6 O (4 at 2.10 and 2 at 2.16 Å) [LiO₆ octahedron, angles 80 to 99°]", "Os": "6 O (2 at 1.92, 2 at 1.94 and 2 at 1.95 Å) [OsO₆ octahedron, angles 77 to 95°]", "W": "6 O (2 at 1.88, 2 at 1.93 and 2 at 1.95 Å) [WO₆ octahedron, angles 77 to 94°]", "O1": "1 W at 1.95 Å, 1 Os at 1.95 Å and 1 Li at 2.10 Å", "O2": "1 Os at 1.92 Å, 1 W at 1.93 Å and 1 Li at 2.10 Å", "O3": "1 W at 1.88 Å, 1 Os at 1.94 Å and 1 Li at 2.16 Å"}, "shortest_distances_of_other_pairs_Å": {"Li–Os": 2.9, "Li–W": 2.93, "Os–W": 3.05}, "lowest_mixture_of_other_formulas": [{"formula": "Li2W2O7", "space_group": "P-1", "share_of_atoms": 0.611, "formation_energy_eV_per_atom": -2.385, "structure_is_from": "the Materials Project"}, {"formula": "Os2O5", "space_group": "C2/c", "share_of_atoms": 0.389, "formation_energy_eV_per_atom": -1.088, "structure_is_from": "OQMD"}], "energy_above_that_mixture_meV_per_atom": 38}, "notes_on_the_results": {"notes": ["Through its 6 O, Li shares edges with 1 Os and 1 W, and corners with 4 Os and 4 W. Through its 6 O, Os shares edges with 1 Li and 1 W, and corners with 4 Li and 4 W. Through its 6 O, W shares edges with 1 Li and 1 Os, and corners with 4 Li and 4 Os.", "Without a U, the gap in r²SCAN of a compound with moments on an open d shell can be several times too narrow."]}, "run_times": {"relaxation_and_ground_state": ["The learned potential PET-MAD, first guess at the structure, which DFT may not use (18 atoms): 15 s on 4 vCPUs (AMD EPYC).", "r²SCAN single point, 7 runs (18 atoms): from 13 s (100 k-points, light settings) to 31 s (150 k-points, spin-polarised, light settings) on 4 vCPUs (Intel Xeon), summing to 2.2 min.", "r²SCAN single point, 8 runs (spin-polarised): from 13 s (36 atoms, 75 k-points, light settings) to 36 s (36 atoms, 64 k-points, light settings) on 16 vCPUs, summing to 3.1 min.", "r²SCAN relaxation, 3 runs (spin-polarised): from 21 s (36 atoms, 75 k-points, 7 steps) to 28 s (36 atoms, 54 k-points, 6 steps) on 16 vCPUs, summing to 72 s.", "r²SCAN single point with band energies, 4 runs (36 atoms, spin-polarised): from 18 s (32 k-points, bands at 11 k-points) to 48 s (128 k-points, bands at 39 k-points) on 16 vCPUs, summing to 1.9 min.", "r²SCAN+SOC single point with band energies (36 atoms, 32 k-points, bands at 11 k-points): 36 s on 16 vCPUs (Intel Xeon).", "Together these used 2.0 vCPU-hours."]}}